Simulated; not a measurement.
{"series": "The size of Ir on a site of Ti in metals", "what_changes": "the host", "about": "These values are gathered from the members' own records, and the series may have further members that aren't given here. A pair of members is compared in the methods that have both. The methods disagree on it if two put it in opposite orders, each by more than any stated margin, and it's otherwise too close to tell if one is within that margin. Signs are counted likewise. A percentage is null where the mean size is within the margin. Agreement between methods doesn't show that they're right.", "quantities": [{"quantity": "the relaxation volume, in Å³", "methods_and_checks": ["Plane-wave PAW DFT, from supercells' stresses, with each method on its own lattice. On about 4×4×4 k-points the main method (PBEsol, or RPBE in Fe, Co and Ni) missed 63 measured volumes of solutes and vacancies in elemental metals by just over 25% of their mean size on average, with every clear sign right, which narrowly fails a mark that was set beforehand. It was worst in iron and for both vacancies that were checked, whose contractions came out about twice the measured ones. No compound was checked. The series' departures from straight lines depend on the k-mesh, and are unsure."], "members": [{"member": "C54 TiSi2", "PBEsol": -4.7, "r²SCAN": -4.9, "RPBE": -4.7}, {"member": "rock-salt TiC", "PBEsol": -0.4, "r²SCAN": -0.7, "RPBE": -0.6}, {"member": "rock-salt TiN", "PBEsol": 2.0, "r²SCAN": 2.1, "RPBE": 2.3}], "agreement": {"margin": 0.7, "all methods": {"on_each_member's_sign": {"agree": 2, "disagree": 0, "too_close_to_tell": 1}, "on_each_pair's_order": {"agree": 3, "disagree": 0}}, "r²SCAN against PBEsol": {"on_each_member's_sign": {"agree": 2, "disagree": 0, "too_close_to_tell": 1}, "on_each_pair's_order": {"agree": 3, "disagree": 0}, "mean_difference": -0.133, "mean_absolute_difference_as_percent_of_the_mean_size": 8.5, "mean_absolute_difference_in_changes_between_members_as_percent_of_their_mean_size": 6.0}, "RPBE against PBEsol": {"on_each_member's_sign": {"agree": 2, "disagree": 0, "too_close_to_tell": 1}, "on_each_pair's_order": {"agree": 3, "disagree": 0}, "mean_difference": 0.0333, "mean_absolute_difference_as_percent_of_the_mean_size": 7.0, "mean_absolute_difference_in_changes_between_members_as_percent_of_their_mean_size": 7.5}}}]}